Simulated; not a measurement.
{"formula": "SrMgPd2Ga2", "space_group": "P-3m1", "property": "orbital make-up of the electronic states", "method": {"name": "r²SCAN, with Löwdin's projections of the states", "program": "our DFT code", "known_error": "In our tests on 61 crystals, our DFT code and VASP agreed within 0.05 eV on a centre and 1 point on a share nine times in ten, but another choice of orbitals often changes a share by 10 to 60% of itself, and typically moves a centre by 0.1 eV, or by 0.3 for an early metal's d and 0.7 for a metal's p."}, "notes": ["Our DFT code projects the states on free atoms' orbitals, made orthogonal by Löwdin's method, and our own script averages over energy, so counts and shares are approximate.", "A shell's centre is the mean energy of the middle 80% of its filled states, over all its element's atoms, and its marks are the means around their 10% and 90% points. Its count includes its share of the bonds, so a formally empty shell has one too.", "Energies are from the Fermi level, and states are counted down to −12 eV, or −17 for Ga 4s and Ga 4p. A shell may have gaps between its marks, so its centre is a mean and needn't be a level. Weight in a distant band can pull a mark far out, and the centre too.", "Densities of states are of both spins, and are converged to about 5%, except beside narrow peaks and in dips. Those at the Fermi level are averaged over about 0.1 eV, so beside a steep edge they take in its tail.", "The rest of the states lies in shells that aren't named, such as most elements' outer s, or in no orbital, as between the atoms. Most metals' empty p shells aren't projected on, so their neighbours' counts and shares take in part of that weight.", "The empty d shell of Sr is projected on for the shares, and not for the counts.", "The d shell of Sr is wide enough to take in part of the neighbours' states, so its weight at the Fermi level can be too high."], "values": {"filled_shells": {"Pd 4d": {"electrons_per_atom": 9.4, "centre_eV": -3.33, "lower_mark_eV": -4.6, "upper_mark_eV": -2.2}, "Ga 4s": {"electrons_per_atom": 1.5, "centre_eV": -6.32, "lower_mark_eV": -8.2, "upper_mark_eV": -1.5}, "Ga 4p": {"electrons_per_atom": 2.6, "centre_eV": -2.44, "lower_mark_eV": -5.1, "upper_mark_eV": -0.3}}, "states_at_the_fermi_level_per_eV_per_atom": 0.47, "mean_states_per_eV_per_atom_in_ranges_from_the_fermi_level": {"−1.5 to 0 eV": 0.43, "−0.3 to 0 eV": 0.45, "0 to 0.3 eV": 0.46, "0 to 1.5 eV": 0.39}, "shares_at_the_fermi_level_percent": {"Ga 4p": 55, "Pd 4d": 16, "Sr 4d": 15, "Ga 4s": 4, "the rest": 11}, "states_at_the_fermi_level_per_eV_per_atom_of_its_element": {"Sr 4d": 0.41, "Pd 4d": 0.23, "Ga 4s": 0.054, "Ga 4p": 0.77}}, "structure": {"cell": {"a": 4.396, "c": 7.331}, "sites": [["Sr", "1a", 0, 0, 0], ["Mg", "1b", 0, 0, 0.5], ["Pd", "2d", "1/3", "2/3", 0.3346], ["Ga", "2d", "1/3", "2/3", 0.696]], "relaxed_in": "r²SCAN", "starting_structure": "a calculated one from the Alexandria database"}, "ground_state": {"method": "r²SCAN", "program": "our DFT code", "energy_above_hull_meV_per_atom": 6, "magnetic_order": "none"}, "notes_on_the_results": {"notes": ["Within 1.5 eV of the Fermi level the density of states, per eV and atom and averaged over about 0.1 eV, is highest (0.47) at +0.10 eV. Within 1.5 eV of the Fermi level it is lowest (0.31) at +0.45 eV."]}, "run_times": {"this_property": ["Our DFT code, r²SCAN single point with density of states, 2 runs (6 atoms, 405 k-points, 2,601-point k-mesh for the density of states): 14 to 16 s each on 16 vCPUs (AMD EPYC).", "Of these, the runs added for the analysis of the shells (methods run: r²SCAN) used 4.3 vCPU-minutes.", "Of these, the runs added for the analysis of the Fermi level (methods run: r²SCAN) used 3.7 vCPU-minutes.", "A calculation may also rest on runs that weren't added for it."]}}